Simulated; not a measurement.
{"material": "amorphous Zn₇₆Ga₂₄ oxide", "nominal_atomic_percent": {"Ga": 11.32, "O": 52.83, "Zn": 35.85}, "how_its_cells_were_made": "The learned potential PET-MAD-S 1.6 cooled 6 melts of about 102 atoms (starting temperature 2900 to 3300 K) at 63 to 73 K/ps, with its pressure corrected to DFT's, to 45% of their starting temperature, and then to 300 K in a few ps. VASP, in r²SCAN+rVV10 without spin, then relaxed each glass's atoms and volume at 0 K. Springs kept the hot anions from pairing. So fast a quench leaves more disorder than a real glass has, and the composition may really crystallise or unmix.", "cells": 6, "density": {"method": "The volume that VASP's r²SCAN+rVV10 gave after the learned potential's quench.", "known_error": "It was 4% from the measured density (root mean square) in 45 oxide glasses and dense films.", "g_per_cm3": 5.37}, "thermal_conductivity": {"method": "Calculated by the harmonic theory of Allen and Feldman, in r²SCAN+rVV10 without spin, by our plane-wave PAW DFT code. That relaxed each cell's atoms again at its volume, to 0.003 eV/Å, and found its force constants by perturbation theory, at 500 eV and Γ. They were interpolated to 4×4×4 wavevectors, with the long-ranged forces of the Born charges. A mode's diffusivity sums its couplings to the others by the heat flux, and we gave that sum's delta function a Gaussian's standard deviation of 0.9 to 1 meV, which is four spacings of the lower half of the modes. The modes have Bose–Einstein statistics, and the structure is frozen at every temperature. Anharmonicity, the long free paths of sound waves, any electrons' heat and a film's interfaces are left out.", "known_error": "It usually reads low, and it failed its check on films. For about 55 bulk oxide glasses at room temperature, it gave a median 0.8 of the measured value, and 0.65 to 1.1 for eight in ten. About a quarter of those were measured as diffusivities, which we multiplied by our own heat capacities. For 19 oxide and nitride films the median was 0.8 too, but that range was 0.5 to 1.6, and it predicted the changes between one laboratory's films no better than assuming none. In–Zn and In–Ga–Zn oxides read 0.45 to 0.75, and no oxide of Hf or Zr could be checked. Other temperatures are nearly unchecked, and the cold values can be much lower still, as Si₃N₄'s was at 100 K.", "numerical_tests": "In tests on three to fourteen oxide cells each, other k-points, a higher cutoff or HSE06 moved the value at 300 K by under 2%. Twice the atoms moved Al₂O₃'s by 2%, and SiO₂'s by −1 ± 8%. VASP's force constants, with our own sum, agreed within 3% in two cells.", "cautions": ["Some of these results are doubtful; see the notes after them."], "at_300_k_w_per_m_k": 0.773, "its_standard_error_over_the_cells": 0.03, "by_cell_at_300_k_w_per_m_k": {"1": 0.78, "2": 0.803, "3": 0.703, "4": 0.877, "5": 0.741, "6": 0.732}, "thermal_diffusivity_at_300_k_mm2_per_s": 0.29, "by_temperature_w_per_m_k": {"100 K": 0.474, "150 K": 0.599, "200 K": 0.68, "250 K": 0.735, "300 K": 0.773, "400 K": 0.818, "500 K": 0.842, "600 K": 0.857}, "notes_on_the_results": {"cautions": ["In cells 4 and 5, the Bragg reflections are near or over our limit for a glass, so there may be some crystalline order."]}}, "minimum_thermal_conductivity": {"method": "Cahill and Pohl's formula, for comparison, with the speeds of sound from Voigt's averages of VASP's r²SCAN+rVV10 elastic constants. For those a learned potential proposed how the ions follow a strain.", "known_error": "For about 75 oxides and nitrides, the value at 300 K was a median 1.0 times the measured one, and 0.7 to 1.6 for eight in ten. Such cells' Young's moduli average about a fifth under the measured ones, so the speeds are probably a tenth low.", "longitudinal_and_transverse_speeds_km_per_s": [5.06, 2.53], "at_300_k_w_per_m_k": 0.94, "at_high_temperature_w_per_m_k": 1.1}, "thermodynamics": {"method": "Our harmonic sums over the same r²SCAN+rVV10 modes of our DFT code, at constant volume.", "known_error": "They weren't checked against measurements. They leave out anharmonicity, expansion, the glass transition and the configurational entropy.", "heat_capacity_j_per_g_k": {"100 K": 0.234, "150 K": 0.33, "200 K": 0.403, "250 K": 0.456, "300 K": 0.495, "400 K": 0.543, "500 K": 0.57, "600 K": 0.586}, "vibrational_entropy_at_300_k_j_per_k_and_mole_of_atoms": 22.7, "zero_point_energy_mev_per_atom": 61.0}, "vibrations": {"method": "Our sums over the same harmonic r²SCAN+rVV10 modes and Allen–Feldman diffusivities of our DFT code, with the cells pooled. A participation ratio is 1 where all atoms share a mode's energy equally.", "known_error": "They weren't checked against measurements. In four cells of various glasses, VASP's wavenumbers agreed within about 5 cm⁻¹ (root mean square). So small a cell describes the lowest band poorly, and overstates a localised mode's participation ratio.", "columns": ["per cent of the modes", "their mean diffusivity in mm²/s", "per cent of the conductivity at 300 K", "their mean participation ratio at Γ", "per cent of the infrared intensity at Γ, by the Born charges of every cell"], "by_wavenumber_per_cm": {"0 to 50": [1.9, 0.784, 6.6, 0.17, 0.3], "50 to 100": [10.7, 0.432, 19.9, 0.33, 1.1], "100 to 150": [14.0, 0.392, 23.2, 0.37, 1.9], "150 to 200": [9.9, 0.357, 14.6, 0.39, 3.0], "200 to 250": [8.1, 0.293, 9.5, 0.39, 4.0], "250 to 300": [7.1, 0.199, 5.3, 0.35, 6.4], "300 to 350": [5.9, 0.143, 3.1, 0.26, 8.6], "350 to 400": [5.3, 0.143, 2.6, 0.2, 12.0], "400 to 450": [5.7, 0.184, 3.3, 0.2, 18.9], "450 to 500": [6.1, 0.195, 3.4, 0.22, 12.6], "500 to 550": [6.0, 0.185, 2.9, 0.21, 10.4], "550 to 600": [5.9, 0.167, 2.4, 0.19, 7.4], "600 to 650": [5.6, 0.15, 1.8, 0.16, 6.3], "650 to 700": [4.6, 0.124, 1.1, 0.13, 4.3], "700 to 750": [2.4, 0.072, 0.3, 0.08, 2.1], "750 to 800": [0.7, 0.026, 0.0, 0.03, 0.6], "800 to 850": [0.1, 0.001, 0.0, 0.02, 0.1]}}, "dielectric_response": {"method": "Perturbation theory in r²SCAN+rVV10 by our DFT code, on a shifted 2×2×2 mesh, with the ions' part from the harmonic modes at Γ. One soft mode can dominate that part in a cell, so these are medians over every cell.", "known_error": "These weren't themselves checked against measurements. In 356 oxide cells both constants were a median 2% above those of a method in VASP, whose static constant erred by about 25% against measured oxides. That one was 1.6 to 1.8 times too high for five of nine films with much La or Zr, and only 0.4 to 0.6 of the four highest measured constants, those of Nb₂O₅, SrTa₂O₆, LaLuO₃ and a bismuth borate.", "electronic_dielectric_constant": 3.99, "static_dielectric_constant": 12.9, "mean_born_charges_e": {"Ga": 2.81, "O": -2.01, "Zn": 2.08}}, "run_times": ["r²SCAN+rVV10 relaxation, perturbation theory with a field and Allen–Feldman sums in our DFT code, 6 runs (95 to 104 atoms): 596 to 830 s each on 16 vCPUs (AMD EPYC)."]}